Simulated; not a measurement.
{"formula": "ScNiRh2", "space_group": "P4/mmm", "property": "magnetic ground state among collinear orders", "method": {"name": "r²SCAN", "program": "dft", "known_error": "On metals of V to Ni other than oxides and halides in our tests, it told rightly whether a magnet has a net moment or is an antiferromagnet in 82 of 96, made strong magnets' net moments 14% too large on average, and gave moments to 13 of 22 that have no magnetic order. Its competing phases and elements may have used any of our builds. Put on one zero, their energies agreed within 0.13 meV per atom in nine of ten, but about one magnetic run in fifty ended in another state."}, "notes": ["The moments are spins alone, and a site's is that within a sphere whose radius is about 0.4 of its atom's shortest bond.", "Plain r²SCAN's moments in the antiferromagnetic metals that we tested were about right where the measured ones are large, but 1 to 2 μB too high where those are about 2 μB or less. Plain r²SCAN also gives moments, small or large, to many metals that have no magnetic order."], "caution": "Some of these results are doubtful; see the notes after them.", "structure": {"cell": {"a": 3.916, "c": 3.662}, "sites": [["Sc", "1a", 0, 0, 0], ["Ni", "1c", 0.5, 0.5, 0], ["Rh", "2e", 0, 0.5, 0.5]], "relaxed_in": "r²SCAN", "starting_structure": "a calculated one from the Alexandria database"}, "values": {"magnetic_order": "antiferromagnetic", "kind_of_order_is_decided_in_this_method": false, "net_moment_μB_per_formula_unit": 0.0, "site_moments_μB": {"Ni": [0.4, -0.4]}, "list_of_orders": [{"order": "the ground state's order (spins opposed in all of the Ni–Ni pairs at 3.68 Å and none at 3.90 Å)", "energy_meV_per_magnetic_atom": -2.7}, {"order": "spins opposed in none of the Ni–Ni pairs at 3.68 Å and all at 3.90 Å (0.3 μB on Ni)", "energy_meV_per_magnetic_atom": -1.1}, {"order": "parallel spins (0.1 μB on Ni)", "energy_meV_per_magnetic_atom": 0}]}, "ground_state": {"method": "r²SCAN", "program": "dft", "energy_above_hull_meV_per_atom": 38}, "notes_on_the_results": {"notes": ["By their coarse meshes of k-points, the list's energies can be several meV off.", "The magnetic order is undecided, since the lowest states are too close to rank with confidence. The values are for one of them. Spins are opposed in all of the Ni–Ni pairs at 3.66 Å and in none at 3.92 Å. The spins form alternating (001) layers, 3.7 Å apart. DFT often gives a metal weak moments that the real one lacks, so this one's may not be real.", "This is the lowest state found from 12 collinear starts. The list's distances and energies, per Ni, are from rougher runs with fewer k-points, on the structure relaxed from parallel spins. With the two compared states relaxed and with the full k-points, this state lies 2.9 meV per Ni below the state without moments."]}}